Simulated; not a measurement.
{"fragment": "Ti(CH3CH(CH2)CH3)(CH3)Cl2", "formula": "TiC5H12Cl2", "abbreviations": {"CH3CH(CH2)CH3": "isobutyl, C4H9"}, "face": "Al₃Ti(110)", "about": "Part of a network of reactions for the thermal atomic layer deposition of Al3Ti on itself. The slab was cut from the crystal at rev-vdW-DF2's lattice (a = 3.833, c = 8.610 Å), and is 8.1 Å thick, with its lowest 57% of atoms held and Al outermost. In rev-vdW-DF2 it had the lowest surface energy of 23 endings of 9 low-index faces that aren't polar, each in its smallest cell, at chemical potentials midway between those of the film's equilibria with its two neighbouring solids. In rev-vdW-DF2's tests of this slab with Cl, CO and an adatom, a finer k-mesh than the energies' moved an energy of adsorption by up to 0.03 eV (1.9%), a wider cell (where the site was the same) by 0.007 eV (0.5%), and more held layers by 0.07 eV (4.5%), where the percentages are of those energies' mean size.", "method": "Plane-wave PAW DFT. rev-vdW-DF2 made the structures and vibrations, from starts that learned potentials proposed, and r²SCAN+rVV10, optB88-vdW and RPBE are single points on those structures. optB88-vdW is close kin to rev-vdW-DF2, so their agreement shows little, and RPBE has no dispersion, so it binds large fragments too weakly. A star marks what is adsorbed. Each fragment is alone in its cell on a clean face, where a film that grows is crowded and rough. Energies are electronic, with no zero-point energy unless they say so. The slab is Al66Ti18, with its lowest 48 atoms held, in a cell of 1.40 nm² by 27.5 Å, with a dipole correction. Its k-mesh is 2×2 shifted for structures and 3×3 shifted for energies, which are extrapolated from a Gaussian smearing of 0.2 eV. Each energy had a search for lower electronic states. rev-vdW-DF2's also tested for a magnet, and the other methods have spin only where it found one. Free molecules and solids were relaxed in rev-vdW-DF2 too, in cells and meshes of their own, and each method has one cutoff for them and the slab. Atoms count as bonded within 1.22 times the sum of their covalent radii plus 0.1 Å, and hollows of different stacking aren't told apart. Wavenumbers are with the slab held still, so by the reduced mass the stretch of a bond to one of its atoms is too low, by up to about half where that atom is much the lighter.", "search": "The learned potential PET-MAD relaxed 112 starts, which were made by docking it at random sites. It then tried 96 changes to the lowest. Another learned potential relaxed 144 more starts. DFT relaxed 4 of the proposed structures.", "known_errors": ["Against 9 binding energies of H, O and small molecules on Ru, Rh and Ir, derived from measurements, the mean absolute error was 0.33 eV (29% of the mean size) in rev-vdW-DF2, 0.49 (43%) in r²SCAN+rVV10, 0.33 (29%) in optB88-vdW and 0.29 (25%) in RPBE. In rev-vdW-DF2, all of them were too strong. RPBE's error is mostly that of NH₃ and two alkanes, which it binds too weakly or not at all. In rev-vdW-DF2, 7 differences between them of over 0.2 eV (0.61 on average) were 25% off, and 100% had the right sign. So rev-vdW-DF2 missed our pass mark (0.2 eV and 25%, with differences under 50% off and 85% right in sign). Trends between faces are barely tested. No measured case had a halogen, a precursor or a large ligand, or was on Mo or a compound.", "In all 26 whole reactions that were checked against tabulated enthalpies (of metal halides, carbonyls and RuO₄), all four methods put the way from the gaseous precursor to the film too far uphill, by a mean 1.6 to 1.9 eV a molecule (47% to 57% of the mean size). Their spread doesn't show this error, and how it's shared among the steps is unknown.", "A random 75 early fragments were searched again, about three times as hard and from another seed. In rev-vdW-DF2 that found a state over 0.1 eV lower (3% of a mean formation energy) in 6 of them, by at most 0.8 eV. The larger ones among them had had about 50 to 65 starts on PET-MAD, where later ones have 112."], "first_starts_that_became_something_else_on_PET-MAD": {"Ti(CH3CH(CH2)CH3)(CH3)Cl* + Cl*": 2, "Ti(CH3CH(CH2)CH3)Cl2* + CH3*": 1, "Ti(CH3)Cl2* + CH3CH(CH2)CH3*": 1}, "formation_energy_eV": {"reaction": "Ti(solid) + 5 CH4(g) + 2 HCl(g) → Ti(CH3CH(CH2)CH3)(CH3)Cl2* + 5 H2(g)", "rev-vdW-DF2": -1.32, "r²SCAN+rVV10": -1.27, "optB88-vdW": -1.56, "RPBE": 1.04, "range": "2.60 eV, 200% of their mean size (0.29 eV without RPBE)", "signs": "differ, but only by RPBE's"}, "in_rev-vdW-DF2": {"bonded": "Ti to 4 Al and 1 Ti; C to 1 Al (×2); Cl to 1 Al (×2)", "bonds_to_the_slab_Å": {"Ti1–Ti(s)": [2.7], "Ti1–Al(s)": [2.8, 2.8, 2.94, 2.95], "C2–Al(s)": [2.13], "C15–Al(s)": [2.12], "Cl19–Al(s)": [2.41], "Cl20–Al(s)": [2.39]}, "own_bonds_Å": {"Ti1–C2": 2.49, "C2–C5": 1.55, "C5–C7": 1.53, "C5–C11": 1.53, "Ti1–C15": 2.41, "Ti1–Cl19": 2.41, "Ti1–Cl20": 2.44}, "bader_charge_e": -1.76, "bader_charges_e": {"Ti1": 1.16, "C2": -0.68, "C5": 0.07, "C7": 0.02, "C11": 0.03, "C15": -0.71, "Cl19": -0.75, "Cl20": -0.76}, "work_function_eV": {"clean": 4.3, "with_it": 4.16}, "d_band_centre_of_the_bonded_atoms_when_clean_eV": 1.23, "largest_move_of_a_slab_atom_Å": 0.19, "poses_and_their_eV_above_it_on_the_structures_mesh": [["Ti to 4 Al and 1 Ti; C to 1 Al (×2); Cl to 1 Al (×2)", 0.0], ["Ti to 4 Al and 1 Ti; C to 1 Al (×2); Cl to 1 Al (×2)", 0.02], ["Ti to 4 Al and 1 Ti; C to 1 Al (×2); Cl to 1 Al (×2)", 0.05]], "structure_Å": "Ti1 0.00 0.00 1.45; C2 -1.59 1.73 2.27; H3 -0.92 1.21 2.99; H4 -2.54 1.16 2.32; C5 -1.83 3.13 2.89; H6 -2.46 3.71 2.18; C7 -0.55 3.92 3.12; H8 0.10 3.42 3.85; H9 0.03 4.05 2.20; H10 -0.78 4.93 3.52; C11 -2.63 2.99 4.19; H12 -2.07 2.41 4.94; H13 -2.85 3.98 4.62; H14 -3.59 2.48 4.02; C15 1.46 -1.74 2.26; H16 2.51 -1.49 2.45; H17 0.88 -1.21 3.05; H18 1.29 -2.80 2.51; Cl19 1.74 1.43 2.31; Cl20 -1.69 -1.53 2.31; Ti(s) 0.00 -0.01 -1.26; Al(s) 1.41 2.15 0.03; Al(s) -1.41 -2.16 0.03; Al(s) -1.37 2.09 0.18; Al(s) 1.37 -2.08 0.17"}, "run_times": ["a search for a fragment's poses with the learned potential PET-MAD (104 atoms): 1,602 s on 16 vCPUs (Intel Xeon).", "relaxations with a learned potential, and not DFT (104 atoms): 43 s on one shared H100.", "rev-vdW-DF2 relaxation of a slab, 5 runs (84 to 104 atoms): 22 to 496 s each on 16 vCPUs (AMD EPYC, Intel Xeon).", "rev-vdW-DF2 single point on a slab, with a search for lower electronic states, 3 runs (84 to 104 atoms): 15 to 220 s each on 16 vCPUs (AMD EPYC).", "r²SCAN+rVV10 single point on a slab, with a search for lower electronic states, 2 runs (84 to 104 atoms): 85 to 114 s each on 16 vCPUs (AMD EPYC).", "optB88-vdW single point on a slab, with a search for lower electronic states, 2 runs (84 to 104 atoms): 29 to 46 s each on 16 vCPUs (AMD EPYC).", "RPBE single point on a slab, with a search for lower electronic states, 2 runs (84 to 104 atoms): 21 to 46 s each on 16 vCPUs (AMD EPYC, Intel Xeon).", "rev-vdW-DF2 force constants of an adsorbate by finite differences in the DFT code, 4 runs (104 atoms): 430 to 1,337 s each on 16 vCPUs (AMD EPYC, Intel Xeon)."]}